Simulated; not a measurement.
{"formula": "Cs2TaI6", "space_group": "Fm-3m", "property": "orbital make-up of the electronic states", "method": {"name": "r²SCAN+rVV10, with Löwdin's projections of the states", "program": "our DFT code", "known_error": "In our tests on 61 crystals, our DFT code and VASP agreed within 0.05 eV on a centre and 1 point on a share nine times in ten, but another choice of orbitals often changes a share by 10 to 60% of itself, and typically moves a centre by 0.1 eV, or by 0.3 for an early metal's d and 0.7 for a metal's p."}, "notes": ["Our DFT code projects the states on free atoms' orbitals, made orthogonal by Löwdin's method, and our own script averages over energy, so counts and shares are approximate.", "The values leave out spin–orbit coupling.", "The remaining notes are on the crystal's structure and ground state.", "Without a U, the gap in r²SCAN+rVV10 of a compound with moments on an open d shell can be several times too narrow.", "The magnetic orders were compared without spin–orbit coupling, which is strong on Ta, and can change which is lowest.", "r²SCAN+rVV10 can choose the wrong magnetic order, or give one to a crystal that really has none."], "caution": "The crystal's structure or ground state is in some doubt; see the notes after the results.", "structure": {"cell": {"a": 11.474}, "sites": [["Cs", "8c", 0.25, 0.25, 0.25], ["Ta", "4a", 0, 0, 0], ["I", "24e", 0.2436, 0, 0]], "relaxed_in": "r²SCAN+rVV10", "starting_structure": "a calculated one, made by putting other elements into a structure from the Materials Project or the Crystallography Open Database and relaxing it with the learned potential PET-OMat"}, "values": {"filled_shells": null, "shares_of_the_band_edges_percent": null}, "ground_state": {"method": "r²SCAN+rVV10", "program": "our DFT code", "energy_above_hull_meV_per_atom": 0, "magnetic_order": "ferromagnetic"}, "notes_on_the_results": {"notes": ["A run for this analysis departs from the ground state's: the bands overlap by at least 0.26 eV where they had a gap of 0.22, though this report still divides filled states from empty ones at the valence-band top. So one of the two isn't converged, or they are in different states. For that reason its figures, which follow, don't count as the crystal's values. Filled states per atom, of the shells that this analysis covers, with their centre, and in brackets their mean energies around the 10% and the 90% mark: Cs 5p, 6.0 electrons at −9.03 eV (−9.08 to −8.98); Ta 5d, 4.0 electrons at −3.18 eV (−7.42 to −0.09); I 5p, 5.4 electrons at −3.13 eV (−4.57 to −1.90). Energies are from the valence-band top, and states are counted down to −17 eV. A shell may have gaps between its marks, and a little weight in a distant band can pull either one far out.", "A run for this analysis departs from the ground state's: the bands overlap by at least 0.26 eV where they had a gap of 0.22, though this report still divides filled states from empty ones at the valence-band top. So one of the two isn't converged, or they are in different states. For that reason its figures, which follow, don't count as the crystal's values. States within 0.3 eV of the valence-band top: 73% Ta 5d, 22% I 5p and 5% in other orbitals. The highest filled state itself is 71% Ta 5d, 24% I 5p and 4% in other orbitals. States within 0.3 eV of the conduction-band bottom: 70% Ta 5d, 27% I 5p and 3% in other orbitals. The lowest empty state itself is 75% Ta 5d, 21% I 5p and 4% in other orbitals. The analysis covers only Ta 5d and I 5p, so any other shell, such as the s of Cs and Ta, counts among the other orbitals, however large its part. The other spin's edge lies 1.26 eV below the top and 0.44 eV above the bottom. The top and the bottom have the same spin.", "The remaining notes are on the crystal's structure and ground state.", "A distortion to a lower symmetry strains the crystal by up to 0.5%, which is averaged out in the structure that is given."]}, "run_times": {"this_property": ["Our DFT code, r²SCAN+rVV10 single point with density of states, 2 runs (9 atoms, 9×9×9 k-mesh for the density of states, spin-polarised): 36 s (5×5×5 k-mesh) and 2.1 min (7×7×7 k-mesh) on 16 vCPUs."]}}